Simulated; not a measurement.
{"series": "Ions by the loss of Cl from SnCl₃₋ₙ(OH)ₙ, in the gas", "what_changes": "the number of Cl ligands that OH replaces, n", "about": "These values are gathered from the members' own records, and the series may have further members that aren't given here. A pair of members is compared in the methods that have both. The methods disagree on it if two put it in opposite orders, each by more than any stated margin, and it's otherwise too close to tell if one is within that margin. Signs are counted likewise. A percentage is null where the mean size is within the margin. Agreement between methods doesn't show that they're right.", "quantities": [{"quantity": "the threshold at 0 K of dissociative attachment, with the electron on what is lost, in eV", "methods_and_checks": ["A threshold is the least energy that an electron has to bring for the parts at rest, with no barrier or resonance calculated, and a negative one means that the step gives out energy. Single points in PySCF, in a triple-zeta basis with diffuse functions (quadruple zeta for CCSD(T)), on ωB97X-D3(BJ) structures, with a shared spin–orbit shift and, unless the value is vertical, zero-point energy. A member may never have been made. Each ion has the lowest form that any start reached. Other isomers weren't searched for, and may lie lower. Thresholds of attachment aren't checked against measurements."], "members": [{"member": "e⁻ + SnCl3 → SnCl2 + Cl⁻", "ωB97M-V": -1.74, "PBE0-D3(BJ)": -1.61, "r²SCAN-D4": -1.56, "B2GP-PLYP-D3(BJ)": -1.77, "CCSD(T)": -1.76}, {"member": "e⁻ + SnCl2(OH) → SnCl(OH) + Cl⁻", "ωB97M-V": -1.82, "PBE0-D3(BJ)": -1.67, "r²SCAN-D4": -1.61, "B2GP-PLYP-D3(BJ)": -1.84, "CCSD(T)": -1.83}, {"member": "e⁻ + SnCl(OH)2 → Sn(OH)2 + Cl⁻", "ωB97M-V": -1.77, "PBE0-D3(BJ)": -1.6, "r²SCAN-D4": -1.55, "B2GP-PLYP-D3(BJ)": -1.79, "CCSD(T)": -1.78}], "agreement": {"margin": 0.05, "all methods": {"on_each_member's_sign": {"agree": 3, "disagree": 0}, "on_each_pair's_order": {"agree": 0, "disagree": 0, "too_close_to_tell": 3}}, "PBE0-D3(BJ) against ωB97M-V": {"on_each_member's_sign": {"agree": 3, "disagree": 0}, "on_each_pair's_order": {"agree": 1, "disagree": 0, "too_close_to_tell": 2}, "mean_difference": 0.15, "mean_absolute_difference_as_percent_of_the_mean_size": 8.4, "mean_absolute_difference_in_changes_between_members_as_percent_of_their_mean_size": 50.0}, "r²SCAN-D4 against ωB97M-V": {"on_each_member's_sign": {"agree": 3, "disagree": 0}, "on_each_pair's_order": {"agree": 0, "disagree": 0, "too_close_to_tell": 3}, "mean_difference": 0.203, "mean_absolute_difference_as_percent_of_the_mean_size": 11.4, "mean_absolute_difference_in_changes_between_members_as_percent_of_their_mean_size": 50.0}, "B2GP-PLYP-D3(BJ) against ωB97M-V": {"on_each_member's_sign": {"agree": 3, "disagree": 0}, "on_each_pair's_order": {"agree": 1, "disagree": 0, "too_close_to_tell": 2}, "mean_difference": -0.0233, "mean_absolute_difference_as_percent_of_the_mean_size": 1.3, "mean_absolute_difference_in_changes_between_members_as_percent_of_their_mean_size": 12.5}, "CCSD(T) against ωB97M-V": {"on_each_member's_sign": {"agree": 3, "disagree": 0}, "on_each_pair's_order": {"agree": 1, "disagree": 0, "too_close_to_tell": 2}, "mean_difference": -0.0133, "mean_absolute_difference_as_percent_of_the_mean_size": 0.8, "mean_absolute_difference_in_changes_between_members_as_percent_of_their_mean_size": 12.5}}}, {"quantity": "the threshold at 0 K of dissociative ionisation, in eV", "methods_and_checks": ["A threshold is the least energy that an electron has to bring for the parts at rest, with no barrier or resonance calculated, and a negative one means that the step gives out energy. Single points in PySCF, in a triple-zeta basis with diffuse functions (quadruple zeta for CCSD(T)), on ωB97X-D3(BJ) structures, with a shared spin–orbit shift and, unless the value is vertical, zero-point energy. A member may never have been made. Each ion has the lowest form that any start reached. Other isomers weren't searched for, and may lie lower. The check that follows covers only the members that are marked as within it. On 16 measured thresholds of dissociative ionisation (of halomethanes, three hydrides and three carbonyls), ωB97M-V is off by a mean of 0.25 eV (2.1%), which passes the limit of 3% that was set beforehand, as do its trends."], "members": [{"member": "e⁻ + SnCl3 → SnCl2⁺ + Cl + 2 e⁻", "ωB97M-V": 11.79, "PBE0-D3(BJ)": 11.76, "r²SCAN-D4": 11.83, "B2GP-PLYP-D3(BJ)": 11.71, "CCSD(T)": 11.77}, {"member": "e⁻ + SnCl2(OH) → SnCl(OH)⁺ + Cl + 2 e⁻", "ωB97M-V": 11.54, "PBE0-D3(BJ)": 11.51, "r²SCAN-D4": 11.57, "B2GP-PLYP-D3(BJ)": 11.47, "CCSD(T)": 11.54}, {"member": "e⁻ + SnCl(OH)2 → Sn(OH)2⁺ + Cl + 2 e⁻", "ωB97M-V": 11.29, "PBE0-D3(BJ)": 11.25, "r²SCAN-D4": 11.29, "B2GP-PLYP-D3(BJ)": 11.22, "CCSD(T)": 11.31}], "agreement": {"margin": 0.05, "all methods": {"on_each_member's_sign": {"agree": 3, "disagree": 0}, "on_each_pair's_order": {"agree": 3, "disagree": 0}}, "PBE0-D3(BJ) against ωB97M-V": {"on_each_member's_sign": {"agree": 3, "disagree": 0}, "on_each_pair's_order": {"agree": 3, "disagree": 0}, "mean_difference": -0.0333, "mean_absolute_difference_as_percent_of_the_mean_size": 0.3, "mean_absolute_difference_in_changes_between_members_as_percent_of_their_mean_size": 2.0}, "r²SCAN-D4 against ωB97M-V": {"on_each_member's_sign": {"agree": 3, "disagree": 0}, "on_each_pair's_order": {"agree": 3, "disagree": 0}, "mean_difference": 0.0233, "mean_absolute_difference_as_percent_of_the_mean_size": 0.2, "mean_absolute_difference_in_changes_between_members_as_percent_of_their_mean_size": 8.0}, "B2GP-PLYP-D3(BJ) against ωB97M-V": {"on_each_member's_sign": {"agree": 3, "disagree": 0}, "on_each_pair's_order": {"agree": 3, "disagree": 0}, "mean_difference": -0.0733, "mean_absolute_difference_as_percent_of_the_mean_size": 0.6, "mean_absolute_difference_in_changes_between_members_as_percent_of_their_mean_size": 2.0}, "CCSD(T) against ωB97M-V": {"on_each_member's_sign": {"agree": 3, "disagree": 0}, "on_each_pair's_order": {"agree": 3, "disagree": 0}, "mean_difference": 0.0, "mean_absolute_difference_as_percent_of_the_mean_size": 0.1, "mean_absolute_difference_in_changes_between_members_as_percent_of_their_mean_size": 8.0}}}, {"quantity": "the threshold at 0 K of dissociative attachment, with the electron on what remains, in eV", "methods_and_checks": ["A threshold is the least energy that an electron has to bring for the parts at rest, with no barrier or resonance calculated, and a negative one means that the step gives out energy. Single points in PySCF, in a triple-zeta basis with diffuse functions (quadruple zeta for CCSD(T)), on ωB97X-D3(BJ) structures, with a shared spin–orbit shift and, unless the value is vertical, zero-point energy. A member may never have been made. Each ion has the lowest form that any start reached. Other isomers weren't searched for, and may lie lower. Thresholds of attachment aren't checked against measurements."], "members": [{"member": "e⁻ + SnCl3 → SnCl2⁻ + Cl", "ωB97M-V": 0.25, "PBE0-D3(BJ)": 0.3, "r²SCAN-D4": 0.36, "B2GP-PLYP-D3(BJ)": 0.18, "CCSD(T)": 0.19}, {"member": "e⁻ + SnCl2(OH) → SnCl(OH)⁻ + Cl", "ωB97M-V": 0.71, "PBE0-D3(BJ)": 0.76, "r²SCAN-D4": 0.83, "B2GP-PLYP-D3(BJ)": 0.65, "CCSD(T)": 0.65}, {"member": "e⁻ + SnCl(OH)2 → Sn(OH)2⁻ + Cl", "ωB97M-V": 1.3, "PBE0-D3(BJ)": 1.35, "r²SCAN-D4": 1.42, "B2GP-PLYP-D3(BJ)": 1.23, "CCSD(T)": 1.21}], "agreement": {"margin": 0.05, "all methods": {"on_each_member's_sign": {"agree": 3, "disagree": 0}, "on_each_pair's_order": {"agree": 3, "disagree": 0}}, "PBE0-D3(BJ) against ωB97M-V": {"on_each_member's_sign": {"agree": 3, "disagree": 0}, "on_each_pair's_order": {"agree": 3, "disagree": 0}, "mean_difference": 0.05, "mean_absolute_difference_as_percent_of_the_mean_size": 6.6, "mean_absolute_difference_in_changes_between_members_as_percent_of_their_mean_size": 0.0}, "r²SCAN-D4 against ωB97M-V": {"on_each_member's_sign": {"agree": 3, "disagree": 0}, "on_each_pair's_order": {"agree": 3, "disagree": 0}, "mean_difference": 0.117, "mean_absolute_difference_as_percent_of_the_mean_size": 15.5, "mean_absolute_difference_in_changes_between_members_as_percent_of_their_mean_size": 1.0}, "B2GP-PLYP-D3(BJ) against ωB97M-V": {"on_each_member's_sign": {"agree": 3, "disagree": 0}, "on_each_pair's_order": {"agree": 3, "disagree": 0}, "mean_difference": -0.0667, "mean_absolute_difference_as_percent_of_the_mean_size": 8.8, "mean_absolute_difference_in_changes_between_members_as_percent_of_their_mean_size": 1.0}, "CCSD(T) against ωB97M-V": {"on_each_member's_sign": {"agree": 3, "disagree": 0}, "on_each_pair's_order": {"agree": 3, "disagree": 0}, "mean_difference": -0.07, "mean_absolute_difference_as_percent_of_the_mean_size": 9.3, "mean_absolute_difference_in_changes_between_members_as_percent_of_their_mean_size": 2.9}}}]}